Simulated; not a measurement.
{"formula": "NbMnGa2", "space_group": "P4/mmm", "property": "altermagnetism and spin splitting", "method": {"name": "r²SCAN", "program": "dft", "known_error": "Its classing of a given order agreed with a second analysis for all 137 antiferromagnets in our tests, so it is as sure as the calculated order and structure."}, "notes": ["The remaining notes are on the crystal's structure and ground state.", "r²SCAN can give a metal moments that are too large, or that the real one lacks, and can choose the wrong order."], "values": {"is_altermagnet": false, "largest_spin_moment_within_a_sphere_μB": 3.64}, "structure": {"cell": {"a": 3.971, "c": 3.898}, "sites": [["Nb", "1a", 0, 0, 0], ["Mn", "1c", 0.5, 0.5, 0], ["Ga", "2e", 0, 0.5, 0.5]], "relaxed_in": "r²SCAN", "starting_structure": "a calculated one from the Alexandria database"}, "ground_state": {"method": "r²SCAN", "program": "dft", "energy_above_hull_meV_per_atom": 11, "magnetic_order": "antiferromagnetic"}, "notes_on_the_results": {"notes": ["In the calculated order, spins are opposed in all of the Mn–Mn pairs at 3.90 Å and in all at 3.97 Å. The real crystal's pattern can be another.", "It isn't an altermagnet, since a translation takes one spin's atoms to the other's, which makes the two spins' bands the same at every k-point. None of the orders that were searched is one."]}}